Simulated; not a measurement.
{"formula": "KFeCr2O7(O2)", "space_group": "P2_1/m", "property": "relaxed structure and formation energy", "method": {"name": "r²SCAN+U (U = 2.5 eV on Fe and 1 eV on Cr)", "program": "dft", "known_error": "On oxides and halides with a U in our tests, it missed measured formation enthalpies by 0.03 eV per atom and volumes by 1% on average. Its competing phases and elements may have used any of our builds. Put on one zero, their energies agreed within 0.13 meV per atom in nine of ten, but about one magnetic run in fifty ended in another state."}, "notes": ["A learned potential took the relaxation's first steps, and DFT finished it. No distortion of lower symmetry was looked for, except any that an order of spins or orbitals brings, so the crystal may be unstable against one.", "The hull is built from a list of measured and predicted phases of these elements, in the same method. Most of those were relaxed by a learned potential and then loosely by DFT, which in a few left the potential's cell as it was.", "The energies of the metals with a U, and of O₂, F₂ and Cl₂, each have a shift that is fitted to measured formation enthalpies.", "A label such as Cr1 counts that element's sites, in the structure's order.", "The formation energy is relative to bcc K, Fe's fitted energy, Cr's fitted energy and O₂'s fitted energy.", "In our tests on oxides, the gap in r²SCAN with a U missed measured ones by 0.5 eV on average, and was about as often too wide as too narrow.", "r²SCAN+U can choose the wrong magnetic order, or give one to a crystal that really has none."], "caution": "Some of these results are doubtful; see the notes after them.", "values": {"formation_energy_eV_per_atom": -1.572, "energy_above_hull_meV_per_atom": 91, "band_gap_eV": 0.72, "gap_is_direct": false, "least_direct_gap_eV": 0.74, "density_g_per_cm3": 2.91, "volume_Å3_per_atom": 15.05, "magnetic_order": "ferromagnetic", "kind_of_order_is_decided_in_this_method": false, "net_moment_μB_per_formula_unit": 5.0, "dimensions_of_bonding": 3, "is_polar": false, "nearest_neighbours_Å": {"O–O": 1.38, "Cr–O": 1.58, "Fe–O": 1.95, "K–O": 2.76}, "neighbours": {"K": "11 O at 2.76 to 3.24 Å [2 more O at 3.79 to 3.88 Å]", "Fe": "6 O at 1.95 to 2.04 Å [FeO₆ octahedron, angles 85 to 94°]", "Cr1 and Cr2": "4 O at 1.58 to 1.76 Å [CrO₄ tetrahedron, uneven bonds, angles 104 to 112°]", "O1": "1 Cr at 1.58 Å and 2 K at 3.24 Å", "O2": "1 O at 1.38 Å, 1 Cr at 1.76 Å (O–O–Cr 108°) and 1 K at 2.81 Å", "O3": "1 O at 1.38 Å and 1 Fe at 1.95 Å (O–O–Fe 112°)", "O4": "1 Cr at 1.64 Å, 1 Fe at 2.04 Å (Cr–O–Fe 179°) and 1 K at 3.20 Å", "O5": "1 Cr at 1.61 Å and 3 K (1 at 2.76 and 2 at 3.04 Å)", "O6 and O7": "1 Cr at 1.65 to 1.66 Å, 1 Fe at 1.98 to 2.02 Å (Cr–O–Fe 152 to 155°) and 1 K at 2.84 to 2.85 Å"}, "shortest_distances_of_other_pairs_Å": {"Fe–Cr": 3.53, "K–Cr": 3.58, "K–Fe": 3.74}, "lowest_mixture_of_other_formulas": [{"formula": "KFeCr2O8", "space_group": "C2/m", "share_of_atoms": 0.923, "formation_energy_eV_per_atom": -1.802, "structure_is_from": "the Materials Project"}, {"formula": "O2", "share_of_atoms": 0.077}], "energy_above_that_mixture_meV_per_atom": 91}, "structure": {"cell": {"a": 7.5, "b": 5.463, "c": 9.562, "beta": 93.09}, "sites": [["K", "2e", 0.018, 0.25, 0.2075], ["Fe", "2e", 0.525, 0.25, 0.2481], ["Cr", "2e", 0.2085, 0.25, 0.6187], ["Cr", "2e", 0.714, 0.25, 0.9017], ["O", "2e", -0.0022, 0.25, 0.6118], ["O", "2e", 0.2614, 0.25, 0.442], ["O", "2e", 0.4453, 0.25, 0.4385], ["O", "2e", 0.6271, 0.25, 0.0551], ["O", "2e", 0.928, 0.25, 0.9234], ["O", "4f", 0.2856, 0.4996, 0.6975], ["O", "4f", 0.3469, 0.5007, 0.1871]], "relaxed_in": "r²SCAN+U (U = 2.5 eV on Fe and 1 eV on Cr)", "before_relaxation": {"source": "a calculated one from the Alexandria database", "space_group": "P2_1/m", "cell": {"a": 7.863, "b": 5.535, "c": 9.694, "beta": 92.33}, "sites": [["K", "2e", 0.0222, 0.25, 0.217], ["Fe", "2e", 0.514, 0.25, 0.2429], ["Cr", "2e", 0.2253, 0.25, 0.6307], ["Cr", "2e", 0.7064, 0.25, 0.9034], ["O", "2e", 0.0205, 0.25, 0.6301], ["O", "2e", 0.2692, 0.25, 0.4514], ["O", "2e", 0.4448, 0.25, 0.4371], ["O", "2e", 0.5985, 0.25, 0.0471], ["O", "2e", 0.9101, 0.25, 0.942], ["O", "4f", 0.3015, 0.5009, 0.7072], ["O", "4f", 0.3397, 0.5001, 0.1901]]}}, "notes_on_the_results": {"notes": ["Another state ties with parallel spins, which are shown by convention.", "The lowest orders that were compared lie within 1 meV per magnetic atom of each other, so in this method the crystal would order only below about 10 K, if at all, unless other pairs of spins couple more strongly.", "Through its 6 O, Fe shares corners with 5 Cr. Through its 4 O, Cr1 shares corners with 2 Fe. Through its 4 O, Cr2 shares corners with 3 Fe. That count leaves out K.", "Another structure of this formula, one from the Materials Project in space group P2_1/m too but with its atoms arranged differently, lies 91 meV per atom above the crystal.", "The magnetic order is undecided, since the lowest states are too close to rank with confidence.", "The gap depends on the order: in r²SCAN+U and on the same k-points, another state, with opposed spins and no net moment, has a gap that is 0.10 eV wider.", "Occupations of the d shells' natural orbitals, out of 1 for each spin, with U = 1 eV on Cr and 2.5 eV on Fe: Fe, majority 0.99 × 3, 0.98 × 2 and minority 0.26, 0.21, 0.17, 0.09, 0.07; Cr1, majority 0.46, 0.45, 0.44, 0.43, 0.41 and minority 0.45, 0.44, 0.43, 0.42, 0.40; Cr2, majority 0.45 × 3, 0.43 × 2 and minority 0.44, 0.43 × 2, 0.42, 0.41.", "The band gap is indirect, from the zone-boundary point k = (0.5, 0, 0) to the zone-boundary point k = (0, 0, 0.5). Both edges of the gap belong to the minority spin. The least direct gap within one spin lies at the zone-boundary point k = (0, 0, 0.5). Here k is in the reciprocal axes of the conventional cell."]}, "run_times": {"relaxation_and_ground_state": ["The learned potential PET-OMat, first guess at the structure, which DFT may not use (26 atoms): 16 s on 4 vCPUs (AMD EPYC).", "r²SCAN+U single point, 18 runs (spin-polarised): from 14 s (26 atoms, 48 k-points, light settings) to 86 s (26 atoms, 128 k-points) on 16 vCPUs (Intel Xeon), summing to 11 min.", "r²SCAN+U single point (26 atoms, 48 k-points, light settings): 29 s on 4 vCPUs (Intel Xeon).", "r²SCAN+U relaxation (26 atoms, 48 k-points, spin-polarised, 11 steps): 87 s on 16 vCPUs (Intel Xeon).", "r²SCAN+U single point with band energies, 2 runs (26 atoms, 100 k-points, spin-polarised): 43 s (bands at 20 k-points) and 2.3 min (bands at 118 k-points) on 16 vCPUs (Intel Xeon).", "Together these used 4.1 vCPU-hours."]}}